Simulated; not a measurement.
{"formula": "K3Ca2OsO6", "space_group": "C2/m", "property": "magnetic ground state among collinear orders", "method": {"name": "r²SCAN", "program": "dft", "known_error": "On insulators without a U in our tests, it told rightly whether a magnet has a net moment or is an antiferromagnet in 124 of 135, missed measured ordered moments by 0.4 μB on average, and gave an order to 9 of 22 that really have none. Its competing phases and elements may have used any of our builds. Put on one zero, their energies agreed within 0.13 meV per atom in nine of ten, but about one magnetic run in fifty ended in another state."}, "notes": ["The moments are spins alone, and a site's is that within a sphere whose radius is about 0.4 of its atom's shortest bond. That holds only a third to three quarters of a 4d or 5d ion's spin.", "A label such as O1 counts that element's sites, in the structure's order.", "The values with spin–orbit coupling rest on a further run, with no atom moved and the spins started along c. All the others leave it out.", "With spin–orbit coupling a gap in r²SCAN is usually too narrow, so it needn't be nearer the real one than the gap without.", "The magnetic orders were compared without spin–orbit coupling, which is strong on Os, and can change which is lowest.", "The nearest spins form triangles, whose three spins can't all be opposed. So a non-collinear order, which this search leaves out, may be lower."], "caution": "Some of these results are doubtful; see the notes after them.", "values": {"magnetic_order": "antiferromagnetic", "kind_of_order_is_decided_in_this_method": true, "net_moment_μB_per_formula_unit": 0.0, "site_moments_μB": {"Os": [1.45, -1.45], "O1": [0.12, -0.12], "O2": [0.12, -0.12]}, "with_spin_orbit": {"sizes_of_spin_moments_μB": {"Os": 1.4}}, "without_it_on_the_same_k_points": {"sizes_of_spin_moments_μB": {"Os": 1.45}}, "list_of_orders": [{"order": "the ground state's order (spins opposed in 2/3 of the Os–Os pairs at 5.79 Å, all at 6.37 Å and all at 7.19 Å)", "energy_meV_per_magnetic_atom": -7.7}, {"order": "spins opposed in 2/3 of the Os–Os pairs at 5.79 Å, none at 6.37 Å and all at 7.19 Å", "energy_meV_per_magnetic_atom": -6.5}, {"order": "spins opposed in 2/3 of the Os–Os pairs at 5.79 Å, all at 6.37 Å and none at 7.19 Å", "energy_meV_per_magnetic_atom": -6.4}, {"order": "spins opposed in 2/3 of the Os–Os pairs at 5.79 Å, none at 6.37 Å and none at 7.19 Å", "energy_meV_per_magnetic_atom": -5.4}, {"order": "parallel spins", "energy_meV_per_magnetic_atom": 0}]}, "structure": {"cell": {"a": 5.797, "b": 10.031, "c": 6.369, "beta": 107.77}, "sites": [["K", "2a", 0, 0, 0], ["K", "4g", 0, 0.331, 0], ["Ca", "4h", 0, 0.1665, 0.5], ["Os", "2d", 0, 0.5, 0.5], ["O", "4i", 0.2734, 0, 0.685], ["O", "8j", 0.2064, 0.3553, 0.6843]], "relaxed_in": "r²SCAN", "starting_structure": "a calculated one from the Alexandria database"}, "ground_state": {"method": "r²SCAN", "program": "dft", "energy_above_hull_meV_per_atom": 0}, "notes_on_the_results": {"notes": ["By their coarse meshes of k-points, the list's energies can be several meV off.", "Spins are opposed in 2/3 of the Os–Os pairs at 5.79 Å and in all at 6.37 Å.", "This is the lowest state found from seven collinear starts. The list's distances and energies, per Os, are from rougher runs with fewer k-points, on the structure relaxed from parallel spins. With the full k-points, and relaxed only where that promised a gain, this state lies 7.7 meV per Os below parallel spins. Relaxing this order promised next to no gain, so its structure is the one to which the parallel start relaxed. The list leaves out further states, from −2.2 up.", "Without a U, the gap in r²SCAN of a compound with moments on an open d shell can be several times too narrow."]}}